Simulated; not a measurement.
{"formula": "BaFe2F7", "space_group": "P2_1/c", "property": "orbital make-up of the electronic states", "method": {"name": "r²SCAN+U (U = 2.5 eV on Fe), with Löwdin's projections of the states", "program": "our DFT code", "known_error": "In our tests on eleven compounds of Cr to Ni, VASP's U, which acts on other orbitals than our DFT code's, gave the d states 1 to 9 points more of the valence edge, in one made the lowest empty state another band's, and moved the d states' centre up by up to 0.4 eV and the anion's p down by up to 0.6 in the five where those were compared, while another choice of orbitals often changes a share by 10 to 60% of itself."}, "notes": ["Our DFT code projects the states on free atoms' orbitals, made orthogonal by Löwdin's method, and our own script averages over energy, so counts and shares are approximate.", "A shell's centre is the mean energy of the middle 80% of its filled states, over all its element's atoms, and its marks are the means around their 10% and 90% points. Its count includes its share of the bonds, so a formally empty shell has one too.", "What a shell has below the lowest energy that is counted, as in the 2s bands of N, O and F, is left out, so its count can be short.", "Energies are from the valence-band top, and states are counted down to −12 eV, or −17 for Ba 5p. A shell may have gaps between its marks, so its centre is a mean and needn't be a level. Weight in a distant band can pull a mark far out, and the centre too.", "The U lowers the filled states of the shell that it acts on and raises the empty ones, so these figures depend on its size.", "The shares of the highest filled and the lowest empty state are means over any states that are degenerate with them. Those within 0.3 eV can differ, since a flatter band nearby can outweigh that state.", "Most metals' empty p shells aren't projected on, so their neighbours' counts and shares take in part of that weight.", "The empty d shell of Ba is projected on for the shares, and not for the counts.", "The d shell of Ba is wide enough to take in part of the neighbours' states, so its weight in the filled states can be too high.", "These states are calculated without spin–orbit coupling, which would split Ba 5p.", "The remaining notes are on the crystal's structure and ground state.", "In our tests on five chlorides and bromides, the gap in r²SCAN with a U was up to 1.5 eV too narrow. We have tested no fluoride, whose gap may be several eV too narrow.", "r²SCAN+U can choose the wrong magnetic order, or give one to a crystal that really has none."], "caution": "The crystal's structure or ground state is in some doubt; see the notes after the results.", "values": {"filled_shells": {"Ba 5p": {"electrons_per_atom": 6.0, "centre_eV": -12.09, "lower_mark_eV": -12.2, "upper_mark_eV": -11.2}, "Fe 3d": {"electrons_per_atom": 5.8, "centre_eV": -5.48, "lower_mark_eV": -8.9, "upper_mark_eV": -1.3}, "F 2p": {"electrons_per_atom": 5.7, "centre_eV": -5.18, "lower_mark_eV": -7.0, "upper_mark_eV": -3.8}}, "shares_within_0.3_eV_of_the_valence_band_top_percent": {"Fe 3d": 94, "F 2p": 6}, "shares_within_0.3_eV_of_the_conduction_band_bottom_percent": {"Fe 3d": 92, "F 2p": 7}, "shares_of_the_highest_filled_state_percent": {"Fe 3d": 94, "F 2p": 6}, "shares_of_the_lowest_empty_state_percent": {"Fe 3d": 93, "F 2p": 6}, "other_spins_edge_below_the_valence_band_top_eV": 1.84, "other_spins_edge_above_the_conduction_band_bottom_eV": 2.68, "top_and_bottom_have_opposite_spins": true}, "structure": {"cell": {"a": 5.46, "b": 10.993, "c": 9.118, "beta": 95.1}, "sites": [["Ba", "4e", 0.2235, 0.1675, 0.0403], ["Fe", "4e", 0.1814, 0.5655, 0.119], ["Fe", "4e", 0.3111, 0.6205, 0.7383], ["F", "4e", 0.0179, 0.5167, 0.719], ["F", "4e", 0.1027, 0.7368, 0.2119], ["F", "4e", 0.1374, 0.0985, 0.5025], ["F", "4e", 0.2934, 0.5926, 0.5262], ["F", "4e", 0.3458, 0.6496, 0.9459], ["F", "4e", 0.3971, 0.2125, 0.7811], ["F", "4e", 0.4959, 0.5311, 0.2393]], "relaxed_in": "r²SCAN+U (U = 2.5 eV on Fe)", "starting_structure": "a calculated one from the Materials Project"}, "ground_state": {"method": "r²SCAN+U", "program": "our DFT code", "energy_above_hull_meV_per_atom": 0, "magnetic_order": "ferrimagnetic"}, "notes_on_the_results": {"notes": ["The highest energy at which Ba 5p holds most of the states is −11.92 eV, and the next band begins 2.65 eV above that.", "The remaining notes are on the crystal's structure and ground state.", "The electrons with a U may settle in several states, and this is the lowest that a search found in this cell."]}, "run_times": {"this_property": ["Our DFT code, r²SCAN+U single point with density of states, 2 runs (40 atoms, 72 k-points, 300-point k-mesh for the density of states, spin-polarised): 12 min each on 16 vCPUs (Intel Xeon).", "Of these, the runs added for the analysis of the shells (methods run: r²SCAN+U) used 3.3 vCPU-hours.", "Of these, the runs added for the analysis of the band edges (methods run: r²SCAN+U) used 3.1 vCPU-hours.", "A calculation may also rest on runs that weren't added for it."]}}